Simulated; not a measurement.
{"formula": "NaVO2(IO3)2·H2O", "space_group": "P2_1", "property": "relaxed structure and formation energy", "method": {"name": "r²SCAN+rVV10", "program": "dft", "known_error": "On layered crystals in our tests, it missed measured formation enthalpies by 0.08 eV per atom and volumes by 1.9% on average. Its competing phases and elements may have used any of our builds. Put on one zero, their energies agreed within 0.13 meV per atom in nine of ten, but about one magnetic run in fifty ended in another state."}, "notes": ["The values with spin–orbit coupling rest on a further run, with no atom moved. All the others leave it out.", "The hull is built from a list of measured and predicted phases of these elements, in the same method. Most of those were relaxed by a learned potential and then loosely by DFT, which in a few left the potential's cell as it was.", "In our tests the cohesive energies of 22 transition metals missed by 0.4 eV per atom on average, and a compound carries its elements' errors in proportion.", "A label such as H1 counts that element's sites, in the structure's order.", "Our list of phases has no other structure of this formula, so none was compared.", "In a chromate or an alkali metal's vanadate, the gap in r²SCAN+rVV10 can be too wide, as four were by 15 to 23% in our tests."], "values": {"formation_energy_eV_per_atom": -1.211, "energy_above_hull_meV_per_atom": 0, "cohesive_energy_eV_per_atom": 3.83, "band_gap_eV": 3.27, "gap_is_direct": false, "least_direct_gap_eV": 3.38, "density_g_per_cm3": 4.11, "volume_Å3_per_atom": 12.77, "magnetic_order": "none", "formation_energy_with_spin_orbit_eV_per_atom": -1.202, "band_gap_with_spin_orbit_eV": 3.25, "least_direct_gap_with_spin_orbit_eV": 3.37, "dimensions_of_bonding": 2, "is_polar": true, "nearest_neighbours_Å": {"H–O": 0.98, "V–O": 1.61, "I–O": 1.79, "Na–O": 2.34}, "neighbours": {"Na": "7 O (6 at 2.34 to 2.49 and 1 at 2.93 Å)", "V": "5 O (2 at 1.61 to 1.64 and 3 at 1.95 to 2.02 Å, the nearest two 106° apart)", "H1": "1 O at 0.98 Å, facing 1 O at 1.92 Å (O–H···O 178°)", "H2": "1 O at 0.99 Å, facing 1 O at 1.71 Å (O–H···O 178°)", "I1 and I2": "3 O at 1.79 to 1.89 Å [IO₃ trigonal pyramid]", "O1": "2 H at 0.98 and 0.99 Å (105° apart) and 1 Na at 2.38 Å", "O2": "1 V at 1.61 Å and 2 Na at 2.34 and 2.49 Å", "O3": "1 H at 1.71 Å (bonded to another atom), 1 I at 1.81 Å and 1 Na at 2.40 Å", "O4": "1 V at 1.64 Å and 1 Na at 2.40 Å", "O5": "1 I at 1.79 Å and 1 Na at 2.93 Å", "O6": "1 I at 1.86 Å, 1 V at 1.98 Å (I–O–V 121°) and 1 Na at 2.35 Å", "O7 and O9": "1 I at 1.87 to 1.89 Å and 1 V at 1.95 to 2.02 Å (I–O–V 123 to 130°)", "O8": "1 I at 1.80 Å"}, "shortest_distances_of_other_pairs_Å": {"Na–V": 3.03}, "lowest_mixture_of_other_formulas": [{"formula": "NaI3O8", "space_group": "P-4", "share_of_atoms": 0.533, "formation_energy_eV_per_atom": -0.601, "structure_is_from": "the Materials Project"}, {"formula": "NaV3O8", "space_group": "P2_1/m", "share_of_atoms": 0.267, "formation_energy_eV_per_atom": -2.534, "structure_is_from": "the Materials Project"}, {"formula": "H2O", "space_group": "R-3", "share_of_atoms": 0.2, "formation_energy_eV_per_atom": -1.067, "structure_is_from": "the Materials Project"}], "energy_above_that_mixture_meV_per_atom": -1}, "measured": ["Measured at an unlisted temperature: a = 9.114 Å, b = 5.215 Å, c = 9.216 Å and β = 111.30° (Yang et al., Chemistry of Materials, 2010; COD 4000942). The relaxed volume is 6.1% smaller. In the measured cell, the relaxed fractional coordinates put every atom but H within 0.09 Å of its measured place, and every H within 0.81 Å. A measured place of H is often rough, above all where it was found with X-rays, which hardly see H and put it too near the atom that it is bonded to.", "Measured: volume 13.60 Å³/atom (293 K, diffraction)."], "structure": {"cell": {"a": 8.95, "b": 5.05, "c": 9.108, "beta": 111.42}, "sites": [["Na", "2a", 0.0377, 0, 0.3204], ["V", "2a", 0.2731, 0.5226, 0.618], ["H", "2a", 0.1178, 0.7078, 0.0834], ["H", "2a", 0.0308, 0.5224, 0.1634], ["I", "2a", 0.324, 0.9335, 0.9385], ["I", "2a", 0.3729, 0.3537, 0.3113], ["O", "2a", 0.1176, 0.6554, 0.1868], ["O", "2a", 0.1187, 0.7072, 0.5336], ["O", "2a", 0.1227, 0.7998, 0.8806], ["O", "2a", 0.2174, 0.2992, 0.7181], ["O", "2a", 0.2487, 0.1507, 0.1522], ["O", "2a", 0.2558, 0.287, 0.4388], ["O", "2a", 0.3909, 0.7629, 0.7877], ["O", "2a", 0.4242, 0.6938, 0.0888], ["O", "2a", 0.479, 0.5921, 0.5813]], "relaxed_in": "r²SCAN+rVV10", "before_relaxation": {"source": "a measured one from the Crystallography Open Database", "space_group": "P2_1", "cell": {"a": 9.114, "b": 5.215, "c": 9.216, "beta": 111.3}, "sites": [["Na", "2a", 0.0404, 0, 0.3165], ["V", "2a", 0.2738, 0.5254, 0.6158], ["H", "2a", 0.0423, 0.6423, 0.0925], ["H", "2a", 0.1159, 0.518, 0.2335], ["I", "2a", 0.3251, 0.9136, 0.9374], ["I", "2a", 0.374, 0.3392, 0.3146], ["O", "2a", 0.1111, 0.6568, 0.1837], ["O", "2a", 0.1193, 0.6991, 0.53], ["O", "2a", 0.1258, 0.7958, 0.8778], ["O", "2a", 0.2198, 0.3102, 0.7163], ["O", "2a", 0.2546, 0.1456, 0.1581], ["O", "2a", 0.2592, 0.2864, 0.4395], ["O", "2a", 0.3878, 0.7657, 0.7841], ["O", "2a", 0.4224, 0.6849, 0.0847], ["O", "2a", 0.4774, 0.5969, 0.5791]]}}, "notes_on_the_results": {"notes": ["DFT reaches this structure both by itself and after a learned potential has taken the relaxation's first steps. No distortion of lower symmetry was looked for, except any that an order of spins or orbitals brings, so the crystal may be unstable against one.", "Its volume ends 6% smaller than in the measured structure from which it began. The calculation leaves out thermal and zero-point expansion.", "Through its 7 O, Na shares edges with 1 V and 1 I, and corners with 2 Na, 2 V and 1 I. Through its 5 O, V shares an edge with 1 Na, and corners with 2 Na and 3 I. Through its 3 O, I1 shares corners with 1 Na and 1 V. Through its 3 O, I2 shares an edge with 1 Na, and corners with 2 V.", "The strongest bonds, judged by their lengths, form layers, and the shortest contact between those is H–O at 1.92 Å. Between atoms other than H it is I–O at 2.53 Å.", "The formation energy is relative to bcc Na, bcc V, H₂ molecules, solid I₂ and O₂ molecules.", "No moments survive from a start with parallel spins.", "The band gap is indirect, from the zone-boundary point k = (0, 0, 0.5) to the zone-boundary point k = (0.5, 0.5, −0.5). The least direct gap lies at the zone-boundary point k = (0.5, 0, 0). Here k is in the reciprocal axes of the conventional cell."]}, "run_times": {"relaxation_and_ground_state": ["The learned potential PET-OMat, first guess at the structure, which DFT may not use (30 atoms): 14 s on 4 vCPUs (AMD EPYC).", "r²SCAN+rVV10 single point, 2 runs (30 atoms, 32 k-points, spin-polarised): 17 to 20 s each on 16 vCPUs (AMD EPYC).", "r²SCAN+rVV10 single point (30 atoms, 16 k-points): 17 s on 4 vCPUs (AMD EPYC).", "r²SCAN+rVV10 relaxation, 3 runs (30 atoms): from 19 s (16 k-points, 10 steps) to 34 s (32 k-points, 11 steps) on 16 vCPUs, summing to 76 s.", "r²SCAN+rVV10 single point with band energies, 2 runs (30 atoms, 32 k-points): 21 s (bands at 41 k-points) and 26 s (bands at 78 k-points) on 16 vCPUs (AMD EPYC).", "r²SCAN+rVV10+SOC single point with band energies (30 atoms, 16 k-points, bands at 14 k-points): 27 s on 16 vCPUs (AMD EPYC).", "Together these used 52 vCPU-minutes."]}}